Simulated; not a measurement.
{"material": "amorphous Ga₀.₇Y₀.₃O₁.₅ on 4H-SiC", "family": "amorphous insulators on GaN and silicon carbide", "design": {"channel": "4H-SiC", "host": "Ga", "guest": "Y", "share": 0.3, "nitrogen": 0}, "what": "one periodic stack of amorphous Ga₀.₇Y₀.₃O₁.₅ and 4H-SiC(0001), with two interfaces", "formula": "Ga31Y13C120H24O78Si120", "method": "Quenched from the melt with the learned potential PET-MAD, and partly relaxed in r²SCAN with the channel's inner planes held. The barriers use this stack's line-up, HSE06 edges for the channel, and dielectric-dependent PBE0 edges for the vibrating glass. The channel is two mirrored halves, whose backs are capped with hydrogen and face each other across a gap.", "check_against_measurements": {"summary": "Barriers for holes were compared with 18 photoemission values from three groups, mostly of simple oxides on GaN. A change of insulator within one group's values was 0.63 eV off, against 1.03 eV for predicting no change, but among the metal oxides alone it was hardly better than predicting no change. Barriers for electrons failed the same check (1.6 eV off, no better than no change), and oxynitrides, the interface's own dipole and the other properties are unchecked.", "properties": {"barrier for holes": {"bar": "missed, with an error in a change of 0.63 eV, where 0.5 was allowed and predicting no change gives 1.03", "least_change_taken_as_resolved": "0.65 eV"}}, "failed": {"barrier for electrons": "an error in a change of 1.63 eV, against a bar of 0.50 and 1.60 for predicting no change"}}, "known_limit": "Against 12 measured cases on GaN and SiC, ten of this method's conduction edges were within about 0.8 eV, as often high as low. MgO's was about 3 eV too low, and that of an oxide of Al and Ti 1.5 eV too high. So a change in the barrier for electrons between insulators was no better than predicting none.", "caveats": ["By our own rule, a cell is partly crystallised if its cations' strongest Bragg peak is over half a perfect crystal's. Glassy ones have 0.15 to 0.4 of it, and some lie between.", "The hybrid's gaps of these glasses can miss those of real films by about 2 eV either way. Silica's is 9.9 eV against a measured 8.9 (Afanas'ev and Stesmans, 2000), and MgO's barriers on GaN are 2.3 eV for holes and 0.1 for electrons, against a measured 1.2 and 2.8 (Supardan and colleagues, 2019)."], "quench_ps": 13.8, "partly_crystallised": false, "strongest_bragg_peak_of_the_cations": 0.26, "barriers_ev": {"electrons": -0.302, "holes": 2.375}, "r2scan_gap_at_one_k_point_ev": 2.34, "largest_force_left_ev_angstrom": 0.128, "structure_from_learned_potential": {"lattice_angstrom": [[9.228, 5.328, 0.0], [-9.228, 5.328, 0.0], [0.0, 0.0, 46.404]], "sites_fractional": [["Si", 0.0035, 0.5033, 0.5916], ["Si", 0.1687, 0.8418, 0.5911], ["Si", 0.9981, 0.0033, 0.5911], ["Si", 0.1716, 0.3344, 0.5891], ["Si", 0.3337, 0.6677, 0.5904], ["Si", 0.3378, 0.1722, 0.589], ["Si", 0.5041, 0.5044, 0.5902], ["Si", 0.6643, 0.8349, 0.5911], ["Si", 0.5022, 0.0029, 0.5873], ["Si", 0.6741, 0.34, 0.5927], ["Si", 0.8354, 0.6715, 0.5927], ["Si", 0.8368, 0.1696, 0.5914], ["C", 0.1685, 0.6719, 0.5783], ["C", 0.3345, 0.0041, 0.576], ["C", 0.1683, 0.1674, 0.5766], ["C", 0.3361, 0.5029, 0.5765], ["C", 0.4987, 0.8331, 0.5762], ["C", 0.506, 0.3379, 0.5774], ["C", 0.6698, 0.6709, 0.5774], ["C", 0.8317, 0.0017, 0.5773], ["C", 0.6716, 0.1727, 0.5774], ["C", 0.8376, 0.505, 0.5782], ["C", 0.0005, 0.8367, 0.5779], ["C", 0.0035, 0.3362, 0.5774], ["Si", 0.1667, 0.6677, 0.5368], ["Si", 0.3328, 0.0005, 0.5357], ["Si", 0.1665, 0.1665, 0.5361], ["Si", 0.3339, 0.5006, 0.536], ["Si", 0.4996, 0.8325, 0.5359], ["Si", 0.5017, 0.3344, 0.5365], ["Si", 0.6676, 0.6676, 0.5367], ["Si", 0.8327, 0.0, 0.5366], ["Si", 0.6682, 0.1686, 0.5365], ["Si", 0.834, 0.5009, 0.537], ["Si", 0.9996, 0.8335, 0.5369], ["Si", 0.0002, 0.3337, 0.5365], ["C", 0.1667, 0.5, 0.5228], ["C", 0.3333, 0.8333, 0.5228], ["C", 0.1667, 1.0, 0.5228], ["C", 0.3333, 0.3333, 0.5228], ["C", 0.5, 0.6667, 0.5228], ["C", 0.5, 0.1667, 0.5228], ["C", 0.6667, 0.5, 0.5228], ["C", 0.8333, 0.8333, 0.5228], ["C", 0.6667, 1.0, 0.5228], ["C", 0.8333, 0.3333, 0.5228], ["C", 0.0, 0.6667, 0.5228], ["C", 0.0, 0.1667, 0.5228], ["Si", 0.1667, 0.5, 0.482], ["Si", 0.3333, 0.8333, 0.482], ["Si", 0.1667, 1.0, 0.482], ["Si", 0.3333, 0.3333, 0.482], ["Si", 0.5, 0.6667, 0.482], ["Si", 0.5, 0.1667, 0.482], ["Si", 0.6667, 0.5, 0.482], ["Si", 0.8333, 0.8333, 0.482], ["Si", 0.6667, 1.0, 0.482], ["Si", 0.8333, 0.3333, 0.482], ["Si", 0.0, 0.6667, 0.482], ["Si", 0.0, 0.1667, 0.482], ["C", 0.1667, 0.6667, 0.4684], ["C", 0.3333, 0.0, 0.4684], ["C", 0.1667, 0.1667, 0.4684], ["C", 0.3333, 0.5, 0.4684], ["C", 0.5, 0.8333, 0.4684], ["C", 0.5, 0.3333, 0.4684], ["C", 0.6667, 0.6667, 0.4684], ["C", 0.8333, 0.0, 0.4684], ["C", 0.6667, 0.1667, 0.4684], ["C", 0.8333, 0.5, 0.4684], ["C", 0.0, 0.8333, 0.4684], ["C", 0.0, 0.3333, 0.4684], ["Si", 0.1667, 0.6667, 0.4278], ["Si", 0.3333, 0.0, 0.4278], ["Si", 0.1667, 0.1667, 0.4278], ["Si", 0.3333, 0.5, 0.4278], ["Si", 0.5, 0.8333, 0.4278], ["Si", 0.5, 0.3333, 0.4278], ["Si", 0.6667, 0.6667, 0.4278], ["Si", 0.8333, 0.0, 0.4278], ["Si", 0.6667, 0.1667, 0.4278], ["Si", 0.8333, 0.5, 0.4278], ["Si", 0.0, 0.8333, 0.4278], ["Si", 0.0, 0.3333, 0.4278], ["C", 1.0, 0.5, 0.4143], ["C", 0.1667, 0.8333, 0.4143], ["C", 0.0, 0.0, 0.4143], ["C", 0.1667, 0.3333, 0.4143], ["C", 0.3333, 0.6667, 0.4143], ["C", 0.3333, 0.1667, 0.4143], ["C", 0.5, 0.5, 0.4143], ["C", 0.6667, 0.8333, 0.4143], ["C", 0.5, 1.0, 0.4143], ["C", 0.6667, 0.3333, 0.4143], ["C", 0.8333, 0.6667, 0.4143], ["C", 0.8333, 0.1667, 0.4143], ["Si", 1.0, 0.5, 0.3735], ["Si", 0.1667, 0.8333, 0.3735], ["Si", 0.0, 0.0, 0.3735], ["Si", 0.1667, 0.3333, 0.3735], ["Si", 0.3333, 0.6667, 0.3735], ["Si", 0.3333, 0.1667, 0.3735], ["Si", 0.5, 0.5, 0.3735], ["Si", 0.6667, 0.8333, 0.3735], ["Si", 0.5, 1.0, 0.3735], ["Si", 0.6667, 0.3333, 0.3735], ["Si", 0.8333, 0.6667, 0.3735], ["Si", 0.8333, 0.1667, 0.3735], ["C", 0.1667, 0.6667, 0.3599], ["C", 0.3333, 0.0, 0.3599], ["C", 0.1667, 0.1667, 0.3599], ["C", 0.3333, 0.5, 0.3599], ["C", 0.5, 0.8333, 0.3599], ["C", 0.5, 0.3333, 0.3599], ["C", 0.6667, 0.6667, 0.3599], ["C", 0.8333, 0.0, 0.3599], ["C", 0.6667, 0.1667, 0.3599], ["C", 0.8333, 0.5, 0.3599], ["C", 0.0, 0.8333, 0.3599], ["C", 0.0, 0.3333, 0.3599], ["H", 0.1667, 0.6667, 0.3369], ["H", 0.3333, 0.0, 0.3369], ["H", 0.1667, 0.1667, 0.3369], ["H", 0.3333, 0.5, 0.3369], ["H", 0.5, 0.8333, 0.3369], ["H", 0.5, 0.3333, 0.3369], ["H", 0.6667, 0.6667, 0.3369], ["H", 0.8333, 0.0, 0.3369], ["H", 0.6667, 0.1667, 0.3369], ["H", 0.8333, 0.5, 0.3369], ["H", 0.0, 0.8333, 0.3369], ["H", 0.0, 0.3333, 0.3369], ["Si", 0.9936, 0.4942, 0.998], ["Si", 0.1642, 0.8341, 0.999], ["Si", 0.0023, 0.0051, 0.0003], ["Si", 0.1677, 0.3336, 0.999], ["Si", 0.3301, 0.6719, 0.9994], ["Si", 0.3314, 0.1663, 0.0], ["Si", 0.5015, 0.501, 0.0002], ["Si", 0.6671, 0.8352, 0.0009], ["Si", 0.5011, 0.0011, 0.0008], ["Si", 0.6656, 0.3351, 0.0], ["Si", 0.8318, 0.6648, 0.9997], ["Si", 0.8352, 0.1679, 0.0009], ["C", 0.1613, 0.6647, 0.0123], ["C", 0.333, 0.9989, 0.0135], ["C", 0.1673, 0.169, 0.0141], ["C", 0.3336, 0.5038, 0.0119], ["C", 0.4993, 0.8337, 0.0137], ["C", 0.4995, 0.334, 0.0138], ["C", 0.6673, 0.6684, 0.0137], ["C", 0.833, 0.0011, 0.0141], ["C", 0.6679, 0.1689, 0.0133], ["C", 0.8321, 0.4998, 0.0134], ["C", 0.9982, 0.8343, 0.0127], ["C", 0.0008, 0.3334, 0.0133], ["Si", 0.1654, 0.6661, 0.0536], ["Si", 0.3332, 0.9996, 0.0541], ["Si", 0.1667, 0.1671, 0.0543], ["Si", 0.3331, 0.5006, 0.0536], ["Si", 0.4995, 0.833, 0.0544], ["Si", 0.5, 0.3335, 0.0542], ["Si", 0.667, 0.667, 0.0543], ["Si", 0.8335, 0.0004, 0.0545], ["Si", 0.667, 0.1674, 0.0543], ["Si", 0.8333, 0.5001, 0.054], ["Si", 0.9998, 0.8334, 0.0538], ["Si", 0.0003, 0.3335, 0.054], ["C", 0.1667, 0.5, 0.0677], ["C", 0.3333, 0.8333, 0.0677], ["C", 0.1667, 1.0, 0.0677], ["C", 0.3333, 0.3333, 0.0677], ["C", 0.5, 0.6667, 0.0677], ["C", 0.5, 0.1667, 0.0677], ["C", 0.6667, 0.5, 0.0677], ["C", 0.8333, 0.8333, 0.0677], ["C", 0.6667, 1.0, 0.0677], ["C", 0.8333, 0.3333, 0.0677], ["C", 0.0, 0.6667, 0.0677], ["C", 0.0, 0.1667, 0.0677], ["Si", 0.1667, 0.5, 0.1085], ["Si", 0.3333, 0.8333, 0.1085], ["Si", 0.1667, 1.0, 0.1085], ["Si", 0.3333, 0.3333, 0.1085], ["Si", 0.5, 0.6667, 0.1085], ["Si", 0.5, 0.1667, 0.1085], ["Si", 0.6667, 0.5, 0.1085], ["Si", 0.8333, 0.8333, 0.1085], ["Si", 0.6667, 1.0, 0.1085], ["Si", 0.8333, 0.3333, 0.1085], ["Si", 0.0, 0.6667, 0.1085], ["Si", 0.0, 0.1667, 0.1085], ["C", 0.1667, 0.6667, 0.1221], ["C", 0.3333, 0.0, 0.1221], ["C", 0.1667, 0.1667, 0.1221], ["C", 0.3333, 0.5, 0.1221], ["C", 0.5, 0.8333, 0.1221], ["C", 0.5, 0.3333, 0.1221], ["C", 0.6667, 0.6667, 0.1221], ["C", 0.8333, 0.0, 0.1221], ["C", 0.6667, 0.1667, 0.1221], ["C", 0.8333, 0.5, 0.1221], ["C", 0.0, 0.8333, 0.1221], ["C", 0.0, 0.3333, 0.1221], ["Si", 0.1667, 0.6667, 0.1628], ["Si", 0.3333, 0.0, 0.1628], ["Si", 0.1667, 0.1667, 0.1628], ["Si", 0.3333, 0.5, 0.1628], ["Si", 0.5, 0.8333, 0.1628], ["Si", 0.5, 0.3333, 0.1628], ["Si", 0.6667, 0.6667, 0.1628], ["Si", 0.8333, 0.0, 0.1628], ["Si", 0.6667, 0.1667, 0.1628], ["Si", 0.8333, 0.5, 0.1628], ["Si", 0.0, 0.8333, 0.1628], ["Si", 0.0, 0.3333, 0.1628], ["C", 1.0, 0.5, 0.1762], ["C", 0.1667, 0.8333, 0.1762], ["C", 0.0, 0.0, 0.1762], ["C", 0.1667, 0.3333, 0.1762], ["C", 0.3333, 0.6667, 0.1762], ["C", 0.3333, 0.1667, 0.1762], ["C", 0.5, 0.5, 0.1762], ["C", 0.6667, 0.8333, 0.1762], ["C", 0.5, 1.0, 0.1762], ["C", 0.6667, 0.3333, 0.1762], ["C", 0.8333, 0.6667, 0.1762], ["C", 0.8333, 0.1667, 0.1762], ["Si", 1.0, 0.5, 0.217], ["Si", 0.1667, 0.8333, 0.217], ["Si", 0.0, 0.0, 0.217], ["Si", 0.1667, 0.3333, 0.217], ["Si", 0.3333, 0.6667, 0.217], ["Si", 0.3333, 0.1667, 0.217], ["Si", 0.5, 0.5, 0.217], ["Si", 0.6667, 0.8333, 0.217], ["Si", 0.5, 1.0, 0.217], ["Si", 0.6667, 0.3333, 0.217], ["Si", 0.8333, 0.6667, 0.217], ["Si", 0.8333, 0.1667, 0.217], ["C", 0.1667, 0.6667, 0.2306], ["C", 0.3333, 0.0, 0.2306], ["C", 0.1667, 0.1667, 0.2306], ["C", 0.3333, 0.5, 0.2306], ["C", 0.5, 0.8333, 0.2306], ["C", 0.5, 0.3333, 0.2306], ["C", 0.6667, 0.6667, 0.2306], ["C", 0.8333, 0.0, 0.2306], ["C", 0.6667, 0.1667, 0.2306], ["C", 0.8333, 0.5, 0.2306], ["C", 0.0, 0.8333, 0.2306], ["C", 0.0, 0.3333, 0.2306], ["H", 0.1667, 0.6667, 0.2537], ["H", 0.3333, 0.0, 0.2537], ["H", 0.1667, 0.1667, 0.2537], ["H", 0.3333, 0.5, 0.2537], ["H", 0.5, 0.8333, 0.2537], ["H", 0.5, 0.3333, 0.2537], ["H", 0.6667, 0.6667, 0.2537], ["H", 0.8333, 0.0, 0.2537], ["H", 0.6667, 0.1667, 0.2537], ["H", 0.8333, 0.5, 0.2537], ["H", 0.0, 0.8333, 0.2537], ["H", 0.0, 0.3333, 0.2537], ["O", 0.503, 0.329, 0.757], ["O", 0.4944, 0.8033, 0.6797], ["O", 0.5225, 0.094, 0.7884], ["Ga", 0.6365, 0.0794, 0.8172], ["Ga", 0.3711, 0.5119, 0.7955], ["Ga", 0.2656, 0.7965, 0.9389], ["O", 0.1891, 0.7875, 0.8109], ["O", 0.7808, 0.6921, 0.8337], ["Ga", 0.571, 0.0559, 0.7504], ["O", 0.0162, 0.5003, 0.6271], ["O", 0.4962, 0.3621, 0.6739], ["O", 0.2081, 0.3853, 0.7753], ["Ga", 0.7895, 0.4017, 0.7715], ["Ga", 0.625, 0.5108, 0.8214], ["O", 0.0006, 0.2534, 0.7284], ["O", 0.334, 0.6936, 0.9634], ["O", 0.161, 0.7957, 0.6862], ["Ga", 0.5206, 0.4806, 0.8896], ["Y", 0.4673, 0.6409, 0.9348], ["O", 0.9475, 0.7873, 0.9004], ["O", 0.9926, 0.6145, 0.8638], ["O", 0.7146, 0.399, 0.8094], ["O", 0.9726, 0.4297, 0.7773], ["O", 0.5161, 0.5089, 0.965], ["Ga", 0.3528, 0.0187, 0.642], ["O", 0.2583, 0.0774, 0.8002], ["O", 0.9738, 0.4734, 0.9634], ["Ga", 0.8615, 0.3417, 0.9344], ["Ga", 0.9925, 0.158, 0.6558], ["Ga", 0.4359, 0.2308, 0.7899], ["O", 0.6924, 0.3562, 0.6285], ["O", 0.9908, 0.01, 0.6257], ["O", 0.6374, 0.6504, 0.672], ["Y", 0.8479, 0.8407, 0.9352], ["O", 0.1664, 0.3307, 0.9638], ["O", 0.8375, 0.163, 0.9644], ["Ga", 0.6876, 0.5138, 0.6525], ["Ga", 0.4842, 0.501, 0.6949], ["Ga", 0.119, 0.0649, 0.8263], ["O", 0.8391, 0.1714, 0.6268], ["O", 0.3311, 0.1619, 0.9658], ["O", 0.999, 0.0167, 0.9653], ["Ga", 0.0182, 0.1926, 0.9423], ["Y", 0.7816, 0.3954, 0.8576], ["Ga", 0.0982, 0.4179, 0.7479], ["O", 0.6944, 0.1637, 0.9184], ["O", 0.4026, 0.9076, 0.7334], ["O", 0.3478, 0.1759, 0.625], ["O", 0.8199, 0.655, 0.9641], ["O", 0.4429, 0.0337, 0.6752], ["O", 0.9703, 0.361, 0.8526], ["O", 0.5881, 0.6227, 0.7899], ["O", 0.2988, 0.7658, 0.8601], ["Y", 0.0326, 0.3172, 0.8098], ["Y", 0.1783, 0.5185, 0.8759], ["O", 0.0917, 0.9237, 0.8536], ["O", 0.3657, 0.9454, 0.9125], ["Ga", 0.9835, 0.6384, 0.9044], ["O", 0.8382, 0.0025, 0.6749], ["O", 0.1551, 0.1443, 0.6689], ["O", 0.7975, 0.5602, 0.7527], ["O", 0.4272, 0.3759, 0.8126], ["Y", 0.9011, 0.1479, 0.8748], ["Y", 0.4716, 0.1544, 0.9353], ["O", 0.6391, 0.8316, 0.6259], ["Ga", 0.3438, 0.7428, 0.8187], ["Y", 0.7518, 0.8645, 0.8111], ["Y", 0.7198, 0.8323, 0.7067], ["Ga", 0.1228, 0.8867, 0.7862], ["O", 0.812, 0.9283, 0.8576], ["O", 0.6043, 0.445, 0.8598], ["O", 0.1838, 0.3326, 0.6247], ["O", 0.7535, 0.2174, 0.683], ["O", 0.9083, 0.0484, 0.9159], ["O", 0.5142, 0.0037, 0.9652], ["Ga", 0.8894, 0.8106, 0.8639], ["Y", 0.5079, 0.9368, 0.8791], ["O", 0.088, 0.1965, 0.8432], ["Y", 0.0165, 0.8825, 0.6624], ["O", 0.8173, 0.4675, 0.9125], ["O", 0.1788, 0.8707, 0.6266], ["O", 0.8348, 0.6755, 0.6281], ["O", 0.6954, 0.0003, 0.7326], ["Ga", 0.2669, 0.7431, 0.7539], ["O", 0.1598, 0.835, 0.9639], ["O", 0.906, 0.8038, 0.7033], ["O", 0.6689, 0.8433, 0.9648], ["O", 0.9821, 0.9299, 0.7988], ["O", 0.3692, 0.7028, 0.7806], ["O", 0.1239, 0.7975, 0.7541], ["O", 0.0071, 0.3248, 0.9125], ["O", 0.8137, 0.1051, 0.8066], ["Ga", 0.6667, 0.4916, 0.9412], ["O", 0.2747, 0.5423, 0.828], ["O", 0.6574, 0.6321, 0.9155], ["O", 0.6641, 0.3367, 0.9641], ["O", 0.8381, 0.5177, 0.6763], ["O", 0.5819, 0.8599, 0.9141], ["Ga", 0.8192, 0.1936, 0.7183], ["O", 0.5409, 0.8794, 0.8279], ["Ga", 0.6097, 0.5252, 0.7561], ["Ga", 0.6675, 0.0076, 0.9423], ["Ga", 0.1766, 0.4834, 0.6467], ["Y", 0.9763, 0.6553, 0.7161], ["O", 0.3287, 0.6511, 0.6266], ["Ga", 0.353, 0.8581, 0.694], ["Y", 0.6467, 0.0212, 0.6573], ["O", 0.3748, 0.5245, 0.8934], ["O", 0.1545, 0.6487, 0.9134], ["O", 0.3362, 0.4904, 0.6697], ["O", 0.0253, 0.3472, 0.6681], ["O", 0.4954, 0.0026, 0.6221], ["O", 0.6638, 0.1473, 0.8556], ["Ga", 0.1411, 0.7841, 0.8488], ["Ga", 0.3205, 0.2994, 0.6531], ["O", 0.5064, 0.5073, 0.6254], ["Ga", 0.4993, 0.6722, 0.6488], ["Ga", 0.8642, 0.3754, 0.6581], ["O", 0.5157, 0.3516, 0.9159], ["O", 0.7156, 0.249, 0.7447], ["O", 0.1629, 0.5909, 0.729], ["O", 0.5487, 0.6029, 0.7279]]}, "structure_after_r2scan": {"lattice_angstrom": [[9.228, 5.328, 0.0], [-9.228, 5.328, 0.0], [0.0, 0.0, 46.404]], "sites_fractional": [["Si", 0.0023, 0.5011, 0.5916], ["Si", 0.168, 0.8397, 0.591], ["Si", 0.997, 0.0012, 0.5911], ["Si", 0.1704, 0.3324, 0.5891], ["Si", 0.3324, 0.6655, 0.5904], ["Si", 0.3366, 0.1705, 0.589], ["Si", 0.5031, 0.5027, 0.5899], ["Si", 0.6634, 0.8334, 0.591], ["Si", 0.5009, 0.0012, 0.5875], ["Si", 0.6721, 0.3376, 0.5923], ["Si", 0.8344, 0.6695, 0.5924], ["Si", 0.8349, 0.1675, 0.5913], ["C", 0.1674, 0.67, 0.5783], ["C", 0.3338, 0.0026, 0.5761], ["C", 0.1672, 0.1656, 0.5767], ["C", 0.3352, 0.5012, 0.5765], ["C", 0.4978, 0.8319, 0.5764], ["C", 0.5045, 0.3363, 0.5773], ["C", 0.6691, 0.6695, 0.5773], ["C", 0.831, 0.0002, 0.5774], ["C", 0.6699, 0.1706, 0.5773], ["C", 0.8366, 0.5032, 0.5781], ["C", 0.9999, 0.8351, 0.5779], ["C", 0.0023, 0.3343, 0.5775], ["Si", 0.1665, 0.6672, 0.5368], ["Si", 0.3328, 0.0002, 0.5358], ["Si", 0.1664, 0.166, 0.5361], ["Si", 0.3338, 0.5004, 0.5361], ["Si", 0.4994, 0.8323, 0.536], ["Si", 0.5014, 0.334, 0.5364], ["Si", 0.6675, 0.6674, 0.5366], ["Si", 0.8326, 0.9997, 0.5366], ["Si", 0.6679, 0.1681, 0.5365], ["Si", 0.8339, 0.5005, 0.537], ["Si", 0.9995, 0.8332, 0.5368], ["Si", 1.0, 0.3332, 0.5366], ["C", 0.1667, 0.5, 0.5228], ["C", 0.3333, 0.8333, 0.5228], ["C", 0.1667, 1.0, 0.5228], ["C", 0.3333, 0.3333, 0.5228], ["C", 0.5, 0.6667, 0.5228], ["C", 0.5, 0.1667, 0.5228], ["C", 0.6667, 0.5, 0.5228], ["C", 0.8333, 0.8333, 0.5228], ["C", 0.6667, 1.0, 0.5228], ["C", 0.8333, 0.3333, 0.5228], ["C", 0.0, 0.6667, 0.5228], ["C", 0.0, 0.1667, 0.5228], ["Si", 0.1667, 0.5, 0.482], ["Si", 0.3333, 0.8333, 0.482], ["Si", 0.1667, 1.0, 0.482], ["Si", 0.3333, 0.3333, 0.482], ["Si", 0.5, 0.6667, 0.482], ["Si", 0.5, 0.1667, 0.482], ["Si", 0.6667, 0.5, 0.482], ["Si", 0.8333, 0.8333, 0.482], ["Si", 0.6667, 1.0, 0.482], ["Si", 0.8333, 0.3333, 0.482], ["Si", 0.0, 0.6667, 0.482], ["Si", 0.0, 0.1667, 0.482], ["C", 0.1667, 0.6667, 0.4684], ["C", 0.3333, 0.0, 0.4684], ["C", 0.1667, 0.1667, 0.4684], ["C", 0.3333, 0.5, 0.4684], ["C", 0.5, 0.8333, 0.4684], ["C", 0.5, 0.3333, 0.4684], ["C", 0.6667, 0.6667, 0.4684], ["C", 0.8333, 0.0, 0.4684], ["C", 0.6667, 0.1667, 0.4684], ["C", 0.8333, 0.5, 0.4684], ["C", 0.0, 0.8333, 0.4684], ["C", 0.0, 0.3333, 0.4684], ["Si", 0.1667, 0.6667, 0.4278], ["Si", 0.3333, 0.0, 0.4278], ["Si", 0.1667, 0.1667, 0.4278], ["Si", 0.3333, 0.5, 0.4278], ["Si", 0.5, 0.8333, 0.4278], ["Si", 0.5, 0.3333, 0.4278], ["Si", 0.6667, 0.6667, 0.4278], ["Si", 0.8333, 0.0, 0.4278], ["Si", 0.6667, 0.1667, 0.4278], ["Si", 0.8333, 0.5, 0.4278], ["Si", 0.0, 0.8333, 0.4278], ["Si", 0.0, 0.3333, 0.4278], ["C", 1.0, 0.5, 0.4143], ["C", 0.1667, 0.8333, 0.4143], ["C", 0.0, 0.0, 0.4143], ["C", 0.1667, 0.3333, 0.4143], ["C", 0.3333, 0.6667, 0.4143], ["C", 0.3333, 0.1667, 0.4143], ["C", 0.5, 0.5, 0.4143], ["C", 0.6667, 0.8333, 0.4143], ["C", 0.5, 1.0, 0.4143], ["C", 0.6667, 0.3333, 0.4143], ["C", 0.8333, 0.6667, 0.4143], ["C", 0.8333, 0.1667, 0.4143], ["Si", 1.0, 0.5, 0.3735], ["Si", 0.1667, 0.8333, 0.3735], ["Si", 0.0, 0.0, 0.3735], ["Si", 0.1667, 0.3333, 0.3735], ["Si", 0.3333, 0.6667, 0.3735], ["Si", 0.3333, 0.1667, 0.3735], ["Si", 0.5, 0.5, 0.3735], ["Si", 0.6667, 0.8333, 0.3735], ["Si", 0.5, 1.0, 0.3735], ["Si", 0.6667, 0.3333, 0.3735], ["Si", 0.8333, 0.6667, 0.3735], ["Si", 0.8333, 0.1667, 0.3735], ["C", 0.1667, 0.6667, 0.3599], ["C", 0.3333, 0.0, 0.3599], ["C", 0.1667, 0.1667, 0.3599], ["C", 0.3333, 0.5, 0.3599], ["C", 0.5, 0.8333, 0.3599], ["C", 0.5, 0.3333, 0.3599], ["C", 0.6667, 0.6667, 0.3599], ["C", 0.8333, 0.0, 0.3599], ["C", 0.6667, 0.1667, 0.3599], ["C", 0.8333, 0.5, 0.3599], ["C", 0.0, 0.8333, 0.3599], ["C", 0.0, 0.3333, 0.3599], ["H", 0.1667, 0.6667, 0.3369], ["H", 0.3333, 0.0, 0.3369], ["H", 0.1667, 0.1667, 0.3369], ["H", 0.3333, 0.5, 0.3369], ["H", 0.5, 0.8333, 0.3369], ["H", 0.5, 0.3333, 0.3369], ["H", 0.6667, 0.6667, 0.3369], ["H", 0.8333, 0.0, 0.3369], ["H", 0.6667, 0.1667, 0.3369], ["H", 0.8333, 0.5, 0.3369], ["H", 0.0, 0.8333, 0.3369], ["H", 0.0, 0.3333, 0.3369], ["Si", 0.9923, 0.4909, 0.9981], ["Si", 0.1633, 0.8309, 0.9991], ["Si", 0.0005, 0.0011, 0.0007], ["Si", 0.1663, 0.3302, 0.999], ["Si", 0.3293, 0.6683, 0.9996], ["Si", 0.33, 0.1629, 0.0], ["Si", 0.5005, 0.4976, 0.0004], ["Si", 0.6659, 0.8318, 0.0012], ["Si", 0.4995, 0.9977, 0.0013], ["Si", 0.6639, 0.3311, 0.0002], ["Si", 0.8303, 0.6612, 0.9996], ["Si", 0.8341, 0.1645, 0.0009], ["C", 0.1606, 0.6618, 0.0123], ["C", 0.3316, 0.9961, 0.0135], ["C", 0.1663, 0.1659, 0.014], ["C", 0.3326, 0.5006, 0.0119], ["C", 0.4983, 0.8308, 0.0139], ["C", 0.4981, 0.3308, 0.0137], ["C", 0.6664, 0.6655, 0.0137], ["C", 0.8318, 0.9983, 0.0141], ["C", 0.6671, 0.1658, 0.0133], ["C", 0.8309, 0.4967, 0.0134], ["C", 0.9973, 0.831, 0.0126], ["C", 0.9998, 0.3306, 0.0132], ["Si", 0.1651, 0.6653, 0.0536], ["Si", 0.3327, 0.999, 0.0541], ["Si", 0.1666, 0.1667, 0.0542], ["Si", 0.3329, 0.5, 0.0536], ["Si", 0.4994, 0.8325, 0.0545], ["Si", 0.4997, 0.3329, 0.0542], ["Si", 0.6668, 0.6665, 0.0543], ["Si", 0.8331, 0.9998, 0.0546], ["Si", 0.6669, 0.1669, 0.0543], ["Si", 0.833, 0.4995, 0.054], ["Si", 0.9995, 0.8327, 0.0538], ["Si", 0.0, 0.3328, 0.054], ["C", 0.1667, 0.5, 0.0677], ["C", 0.3333, 0.8333, 0.0677], ["C", 0.1667, 1.0, 0.0677], ["C", 0.3333, 0.3333, 0.0677], ["C", 0.5, 0.6667, 0.0677], ["C", 0.5, 0.1667, 0.0677], ["C", 0.6667, 0.5, 0.0677], ["C", 0.8333, 0.8333, 0.0677], ["C", 0.6667, 1.0, 0.0677], ["C", 0.8333, 0.3333, 0.0677], ["C", 0.0, 0.6667, 0.0677], ["C", 0.0, 0.1667, 0.0677], ["Si", 0.1667, 0.5, 0.1085], ["Si", 0.3333, 0.8333, 0.1085], ["Si", 0.1667, 1.0, 0.1085], ["Si", 0.3333, 0.3333, 0.1085], ["Si", 0.5, 0.6667, 0.1085], ["Si", 0.5, 0.1667, 0.1085], ["Si", 0.6667, 0.5, 0.1085], ["Si", 0.8333, 0.8333, 0.1085], ["Si", 0.6667, 1.0, 0.1085], ["Si", 0.8333, 0.3333, 0.1085], ["Si", 0.0, 0.6667, 0.1085], ["Si", 0.0, 0.1667, 0.1085], ["C", 0.1667, 0.6667, 0.1221], ["C", 0.3333, 0.0, 0.1221], ["C", 0.1667, 0.1667, 0.1221], ["C", 0.3333, 0.5, 0.1221], ["C", 0.5, 0.8333, 0.1221], ["C", 0.5, 0.3333, 0.1221], ["C", 0.6667, 0.6667, 0.1221], ["C", 0.8333, 0.0, 0.1221], ["C", 0.6667, 0.1667, 0.1221], ["C", 0.8333, 0.5, 0.1221], ["C", 0.0, 0.8333, 0.1221], ["C", 0.0, 0.3333, 0.1221], ["Si", 0.1667, 0.6667, 0.1628], ["Si", 0.3333, 0.0, 0.1628], ["Si", 0.1667, 0.1667, 0.1628], ["Si", 0.3333, 0.5, 0.1628], ["Si", 0.5, 0.8333, 0.1628], ["Si", 0.5, 0.3333, 0.1628], ["Si", 0.6667, 0.6667, 0.1628], ["Si", 0.8333, 0.0, 0.1628], ["Si", 0.6667, 0.1667, 0.1628], ["Si", 0.8333, 0.5, 0.1628], ["Si", 0.0, 0.8333, 0.1628], ["Si", 0.0, 0.3333, 0.1628], ["C", 1.0, 0.5, 0.1762], ["C", 0.1667, 0.8333, 0.1762], ["C", 0.0, 0.0, 0.1762], ["C", 0.1667, 0.3333, 0.1762], ["C", 0.3333, 0.6667, 0.1762], ["C", 0.3333, 0.1667, 0.1762], ["C", 0.5, 0.5, 0.1762], ["C", 0.6667, 0.8333, 0.1762], ["C", 0.5, 1.0, 0.1762], ["C", 0.6667, 0.3333, 0.1762], ["C", 0.8333, 0.6667, 0.1762], ["C", 0.8333, 0.1667, 0.1762], ["Si", 1.0, 0.5, 0.217], ["Si", 0.1667, 0.8333, 0.217], ["Si", 0.0, 0.0, 0.217], ["Si", 0.1667, 0.3333, 0.217], ["Si", 0.3333, 0.6667, 0.217], ["Si", 0.3333, 0.1667, 0.217], ["Si", 0.5, 0.5, 0.217], ["Si", 0.6667, 0.8333, 0.217], ["Si", 0.5, 1.0, 0.217], ["Si", 0.6667, 0.3333, 0.217], ["Si", 0.8333, 0.6667, 0.217], ["Si", 0.8333, 0.1667, 0.217], ["C", 0.1667, 0.6667, 0.2306], ["C", 0.3333, 0.0, 0.2306], ["C", 0.1667, 0.1667, 0.2306], ["C", 0.3333, 0.5, 0.2306], ["C", 0.5, 0.8333, 0.2306], ["C", 0.5, 0.3333, 0.2306], ["C", 0.6667, 0.6667, 0.2306], ["C", 0.8333, 0.0, 0.2306], ["C", 0.6667, 0.1667, 0.2306], ["C", 0.8333, 0.5, 0.2306], ["C", 0.0, 0.8333, 0.2306], ["C", 0.0, 0.3333, 0.2306], ["H", 0.1667, 0.6667, 0.2537], ["H", 0.3333, 0.0, 0.2537], ["H", 0.1667, 0.1667, 0.2537], ["H", 0.3333, 0.5, 0.2537], ["H", 0.5, 0.8333, 0.2537], ["H", 0.5, 0.3333, 0.2537], ["H", 0.6667, 0.6667, 0.2537], ["H", 0.8333, 0.0, 0.2537], ["H", 0.6667, 0.1667, 0.2537], ["H", 0.8333, 0.5, 0.2537], ["H", 0.0, 0.8333, 0.2537], ["H", 0.0, 0.3333, 0.2537], ["O", 0.4864, 0.3104, 0.7572], ["O", 0.4904, 0.7948, 0.6793], ["O", 0.5117, 0.0759, 0.7879], ["Ga", 0.6215, 0.0566, 0.8171], ["Ga", 0.3592, 0.485, 0.7966], ["Ga", 0.2599, 0.7844, 0.9394], ["O", 0.1705, 0.7593, 0.8113], ["O", 0.7657, 0.6702, 0.835], ["Ga", 0.5612, 0.041, 0.7497], ["O", 0.014, 0.4961, 0.6272], ["O", 0.4929, 0.3562, 0.6736], ["O", 0.1968, 0.3628, 0.7759], ["Ga", 0.7826, 0.3855, 0.7725], ["Ga", 0.6147, 0.4865, 0.822], ["O", 0.9896, 0.2377, 0.7282], ["O", 0.3336, 0.6876, 0.9635], ["O", 0.1538, 0.7766, 0.6858], ["Ga", 0.5151, 0.4692, 0.8901], ["Y", 0.4654, 0.6325, 0.9352], ["O", 0.9399, 0.7699, 0.9011], ["O", 0.9812, 0.5897, 0.8653], ["O", 0.71, 0.3817, 0.8105], ["O", 0.9629, 0.4079, 0.7778], ["O", 0.5148, 0.5039, 0.9651], ["Ga", 0.3508, 0.0162, 0.6421], ["O", 0.2443, 0.052, 0.8001], ["O", 0.971, 0.4674, 0.9635], ["Ga", 0.8569, 0.3281, 0.9357], ["Ga", 0.9904, 0.1492, 0.6561], ["Ga", 0.4201, 0.2064, 0.7895], ["O", 0.6884, 0.3519, 0.6281], ["O", 0.9883, 0.0046, 0.6259], ["O", 0.6347, 0.6449, 0.6718], ["Y", 0.8442, 0.8343, 0.9353], ["O", 0.1651, 0.3262, 0.9638], ["O", 0.8358, 0.1563, 0.964], ["Ga", 0.6824, 0.5059, 0.6518], ["Ga", 0.4816, 0.4962, 0.6944], ["Ga", 0.1047, 0.0391, 0.826], ["O", 0.834, 0.1676, 0.6269], ["O", 0.3289, 0.1563, 0.9657], ["O", 0.9944, 0.0097, 0.9657], ["Ga", 0.0215, 0.1835, 0.9425], ["Y", 0.7674, 0.3699, 0.8598], ["Ga", 0.0895, 0.3993, 0.7485], ["O", 0.6919, 0.1528, 0.9183], ["O", 0.3934, 0.8898, 0.733], ["O", 0.3467, 0.1733, 0.6251], ["O", 0.8179, 0.6494, 0.9639], ["O", 0.4344, 0.0233, 0.6757], ["O", 0.958, 0.3373, 0.8531], ["O", 0.5749, 0.5983, 0.7907], ["O", 0.2875, 0.7455, 0.8601], ["Y", 0.0187, 0.2932, 0.8103], ["Y", 0.1667, 0.4991, 0.8773], ["O", 0.0769, 0.8985, 0.8534], ["O", 0.3656, 0.9303, 0.9127], ["Ga", 0.9752, 0.6213, 0.9056], ["O", 0.8337, 0.9951, 0.6749], ["O", 0.1526, 0.1379, 0.6693], ["O", 0.7879, 0.5415, 0.7531], ["O", 0.4159, 0.3495, 0.8132], ["Y", 0.8974, 0.1287, 0.8755], ["Y", 0.4648, 0.1425, 0.9354], ["O", 0.638, 0.8284, 0.6259], ["Ga", 0.3292, 0.7182, 0.8187], ["Y", 0.7369, 0.8408, 0.8124], ["Y", 0.7189, 0.8243, 0.7063], ["Ga", 0.1072, 0.8601, 0.7866], ["O", 0.7982, 0.9066, 0.8587], ["O", 0.591, 0.4216, 0.8605], ["O", 0.1826, 0.3293, 0.6247], ["O", 0.7469, 0.2112, 0.6828], ["O", 0.9364, 0.0445, 0.9143], ["O", 0.5101, 0.9978, 0.9656], ["Ga", 0.8762, 0.7889, 0.865], ["Y", 0.5004, 0.9148, 0.879], ["O", 0.0759, 0.1721, 0.8427], ["Y", 0.0073, 0.8633, 0.6607], ["O", 0.8089, 0.4517, 0.9136], ["O", 0.1777, 0.867, 0.6266], ["O", 0.8337, 0.6721, 0.6279], ["O", 0.6863, 0.9893, 0.7312], ["Ga", 0.2579, 0.7247, 0.7534], ["O", 0.1581, 0.8293, 0.9639], ["O", 0.9031, 0.7928, 0.7028], ["O", 0.6667, 0.838, 0.965], ["O", 0.9665, 0.9043, 0.799], ["O", 0.3556, 0.6822, 0.7805], ["O", 0.1143, 0.7783, 0.754], ["O", 0.0018, 0.314, 0.9128], ["O", 0.7994, 0.0815, 0.8073], ["Ga", 0.6638, 0.4818, 0.9415], ["O", 0.2653, 0.5198, 0.8286], ["O", 0.6537, 0.6215, 0.9152], ["O", 0.6605, 0.3275, 0.9642], ["O", 0.8334, 0.5097, 0.6755], ["O", 0.5906, 0.8541, 0.9142], ["Ga", 0.8099, 0.1838, 0.7179], ["O", 0.5275, 0.8559, 0.8275], ["Ga", 0.5997, 0.5058, 0.7561], ["Ga", 0.6588, 0.9982, 0.9432], ["Ga", 0.1729, 0.4779, 0.6466], ["Y", 0.9682, 0.6412, 0.7156], ["O", 0.3264, 0.6465, 0.6266], ["Ga", 0.3464, 0.8448, 0.6932], ["Y", 0.6428, 0.0141, 0.6572], ["O", 0.3704, 0.5166, 0.8937], ["O", 0.1492, 0.6365, 0.9139], ["O", 0.3327, 0.4845, 0.6698], ["O", 0.0211, 0.3394, 0.6679], ["O", 0.4934, 0.0005, 0.6224], ["O", 0.6409, 0.1245, 0.855], ["Ga", 0.1261, 0.7584, 0.8494], ["Ga", 0.3158, 0.2928, 0.6532], ["O", 0.5066, 0.5055, 0.6253], ["Ga", 0.4972, 0.6673, 0.6481], ["Ga", 0.8597, 0.3666, 0.6572], ["O", 0.5094, 0.3411, 0.9166], ["O", 0.7052, 0.2348, 0.7451], ["O", 0.152, 0.5704, 0.7292], ["O", 0.5482, 0.592, 0.728]]}, "definitions": "The barrier for holes is the channel's valence edge less the insulator's, and that for electrons is the insulator's conduction edge less the channel's. By our own rule, the glass's valence edge passes over one filled level for every 20 anions, which in oxides usually puts it 0.2 to 0.7 eV under the highest, and with nitrogen can put it further. Its conduction edge passes over up to as many empty levels that are spread over fewer than ten atoms.", "run_times": ["r²SCAN and HSE06 on the channel's crystal (8 atoms): 8 s on 16 vCPUs (Intel Xeon).", "melt, quench and vibrations of the glass with PET-MAD, 6 runs (115 atoms): 2,493 to 2,581 s each on 4 vCPUs (AMD EPYC).", "r²SCAN relaxation of the glass in the DFT code, 6 runs (115 atoms): 159 to 598 s each on 16 vCPUs (AMD EPYC, Intel Xeon).", "levels of the glass in the DFT code, once with HSE06 and twice with dielectric-dependent PBE0, 6 runs (115 atoms): 374 to 650 s each on 16 vCPUs (AMD EPYC).", "melt and quench of the insulator on the channel with PET-MAD, 10 runs (290 atoms): 979 to 1,820 s each on 16 vCPUs (AMD EPYC, Intel Xeon).", "r²SCAN relaxation of the stack in the DFT code, 10 runs (386 atoms): 219 to 975 s each on 16 vCPUs (Intel Xeon)."]}